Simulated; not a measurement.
{"formula": "Be4Si2O7(OH)2", "space_group": "Cmc2_1", "property": "the elastic constants, and the bulk, shear and Young's moduli", "method": {"name": "small strains, starting from the crystal as relaxed in vdW-DF2", "program": "VASP 6.6.1", "run_in": "vdW-DF2", "as_run": ["VASP strained the relaxed crystal, in vdW-DF2."], "in_general": "The cell is strained slightly along each independent direction, its atoms are relaxed, and the elastic constants are read from the stresses, in the ground state's own method and magnetic order. The moduli are Hill's means for a dense polycrystal at 0 K. They say how a perfect crystal gives at first, and nothing of when it yields or breaks. Our DFT code, VASP or ABINIT gives the forces and stresses, and our own scripts fit the constants to them. Outside our DFT code they also relax the atoms, and they correct VASP's stress for its cutoff."}, "notes": ["VASP strained the relaxed crystal, in vdW-DF2."], "values": {"bulk_modulus_in_GPa": 79, "shear_modulus_in_GPa": 75, "Young's_modulus_in_GPa": 171}, "structure": {"cell": {"a": 8.841, "b": 15.506, "c": 4.652}, "sites": [["Be", "8b", 0.1732, 0.0525, 0], ["Be", "8b", 0.1743, 0.2798, 0.4957], ["H", "4a", 0, 0.1328, 0.8004], ["H", "4a", 0, 0.2002, 0.2878], ["Si", "8b", 0.1751, 0.3858, 0.9968], ["O", "4a", 0, 0.0877, 0.946], ["O", "4a", 0, 0.2445, 0.4366], ["O", "4a", 0, 0.4154, 0.9368], ["O", "8b", 0.208, 0.2912, 0.8437], ["O", "8b", 0.2106, 0.0426, 0.3485], ["O", "8b", 0.2111, 0.3753, 0.3429]], "relaxed_in": "vdW-DF2", "starting_structure": "a measured one from the Crystallography Open Database"}, "notes_on_the_results": {"notes": ["Elastic constants in GPa (atoms relaxed under strains of about 1%, x along a and y in the plane of a and b): C₁₁ = 220, C₁₂ = 17.6, C₁₃ = 28.2, C₂₂ = 146, C₂₃ = 16.2, C₃₃ = 235, C₄₄ = 90.9, C₅₅ = 55.7, C₆₆ = 61.1.", "A polycrystal, by Hill's mean: bulk modulus 78.6 GPa, shear modulus 75.2 GPa, Young's modulus 171 GPa, Poisson's ratio 0.14."]}, "run_times": {"this_calculation": ["The learned potential PET-OMat, finite-difference Hessian to precondition DFT's relaxation, 7 runs (34 atoms): 15 to 26 s each on 4 vCPUs (AMD EPYC), summing to 2.8 min.", "VASP, vdW-DF2 relaxation in a fixed cell for the elastic constants, 7 runs (34 atoms, 64 k-points): from 4.3 min (3 steps) to 9.9 min (7 steps) on 32 vCPUs, summing to 47 min.", "Together these used 25 vCPU-hours."]}}